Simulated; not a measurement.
{"property": "adsorption energy", "adsorbate": "Ta(NMe2)5", "adsorbate_name": "pentakis(dimethylamido)tantalum", "adsorbate_formula": "C10H30N5Ta", "surface": "a free monolayer of WSe₂", "series": ["Adsorption of compounds of Ta on a free monolayer of WSe₂, changing the ligands", "Adsorption of Ta(NMe2)5 on layered materials, changing the material"], "definition": "The energy of the slab with one adsorbate, less those of the relaxed clean slab and the free adsorbate, so that a negative one means binding. It has no zero-point, thermal or spin–orbit term.", "method": "Plane-wave PAW DFT, with a dipole correction and Gaussian smearing of 0.01 eV, extrapolated to none. r²SCAN+rVV10 relaxed the slabs at a cutoff of 570 eV with a shifted 2×2 mesh. rev-vdW-DF2, RPBE-D3, HSE06-D3 and ωB97M-V are self-consistent single points on those structures, at 510 eV (570 for ωB97M-V). D3 is the dftd3 library's, with zero damping for RPBE and Becke–Johnson damping for HSE06. The free adsorbate is in a box, at Γ, relaxed from a conformer that the learned potential OrbMol chose. The DFT code's cutoffs are the middle of a smooth edge, and its single points have its search for lower electronic states. The slab's runs have no spin, and that with the adsorbate was tested for a magnetic state.", "slab": "The sheet has the bulk crystal's lattice, and one atom is held so that it can't drift. Its cell has 32 Se and 16 W, and one adsorbate on one side, which is 0.66 per nm².", "search": "The learned potential PET-MAD with D3 and another learned potential proposed poses from 240 starts and 48 further moves. DFT took a few steps in 10 trials, and went on to relax 3. The search was for the whole molecule, and didn't look for its reactions, whose products may lie much lower. Starts were put in contact, so a barrier may lie between the gas and a structure here.", "known_errors": "Against 9 measured energies of hydrocarbons, N₂ and CO on graphite or graphene, r²SCAN+rVV10 passed our check. It missed them by 0.01 eV on average (3% of their mean), and changes between like cases by 0.02 eV (7%). The other methods' errors in the energies were 6% in rev-vdW-DF2 and 6% in RPBE-D3. None of those adsorbates had Ta, so this case counts as unchecked. In 76 adsorptions of molecules on silicon and, less often, its oxide and nitride, mostly weak ones, the mean differences from our values corrected to CCSD(T) were 8% (0.05 eV) for r²SCAN+rVV10, 10% for rev-vdW-DF2, 12% for ωB97M-V, 15% for RPBE-D3 and 17% for HSE06-D3. In 70 random cases, two searches that were at least as thorough as this one differed by over 0.05 eV in five (by up to 1.2 eV, or about 50%), and in a sixth only one of them found a minimum with the molecule whole. So a lower structure is missed in a few per cent or more. In 25 cases, 1.3 to 2 times the area moved the energy by 0.02 eV on average (1%), and 0.19 at most. In 27 cases on nine crystalline faces, a slab half as thick again moved it by 0.01 eV on average (1%) and 0.08 at most, but on rutile TiO₂(110) the thickness moved it by up to 0.3 eV (12%).", "adsorption_energy_eV": {"r²SCAN+rVV10": -0.79, "rev-vdW-DF2": -0.71, "RPBE-D3": -0.93, "HSE06-D3": -1.22, "ωB97M-V": -0.97}, "agreement": "The 5 functionals agree on the sign. They span 0.51 eV, or 65% of r²SCAN+rVV10's value.", "log10_of_the_desorption_rate_per_s": {"about": "Only an estimate, which takes the binding energy for the barrier. Its prefactor of 1e16 per second is assumed, and could be off by two or three powers of ten. Each 0.1 eV of error in the energy is about another, and r²SCAN+rVV10 mostly binds too strongly, so the true rate is probably higher, and may lie outside the range. A reaction may come first.", "150 °C": {"r²SCAN+rVV10": 7, "range_over_the_functionals": [1, 8]}, "300 °C": {"r²SCAN+rVV10": 9, "range_over_the_functionals": [5, 10]}}, "in_r²SCAN+rVV10": {"geometry": {"about": "A bond here is a distance within 0.4 Å of the sum of two covalent radii, or 0.3 Å with H.", "binding": "No atom of it is within bonding distance of the surface, and it has no ordinary hydrogen bond.", "pair_that_comes_nearest_to_a_bond_ang": {"adsorbate H to surface Se": 2.9}, "height_of_its_lowest_C_over_the_outermost_Se_ang": 3.2, "its_most_changed_bonds_free_and_adsorbed_ang": {"Ta–N": [[1.985, 2.043], [2.026, 1.975], [2.027, 2.043], [2.042, 2.041]], "C–H": [[1.088, 1.102], [1.1, 1.091], [1.1, 1.104], [1.102, 1.099]], "C–N": [[1.453, 1.44], [1.448, 1.455], [1.445, 1.452], [1.444, 1.45]]}, "largest_move_in_the_slab_but_for_H_ang": {"Se": 0.01}, "shortest_distance_to_its_periodic_images_ang": 5.78}, "parts_of_the_energy_eV": {"straining_the_slab": 0.0, "straining_the_adsorbate": 0.06, "between_its_periodic_images_without_the_slab": -0.01, "joining_the_two_in_those_shapes": -0.84}, "rVV10's_term_within_the_whole_eV": -0.68, "bader_charges_e": {"net_on_the_adsorbate's_atoms": -0.01}, "dipole_of_the_free_adsorbate_debye": 0.68, "shift_of_the_vacuum_level_on_adsorption_eV": -0.36, "other_relaxed_structures": [{"binding": "No atom of it is within bonding distance of the surface, and it has no ordinary hydrogen bond.", "energy_from_the_same_zero_eV": -0.73}], "structure": {"about": "In Å, from the slab's nearest atom, with z along the outward normal.", "cell_ang": [[13.2, 0.0, 0.0], [-6.6, 11.431, 0.0], [0.0, 0.0, 27.0]], "adsorbate": ["Ta 2.48 -1.43 4.73", "C 1.33 -1.10 7.52", "N 2.48 -1.43 6.71", "C 3.64 -1.75 7.52", "H 1.52 -0.23 8.16", "H 0.46 -0.89 6.90", "H 1.07 -1.94 8.18", "H 4.51 -1.96 6.89", "H 3.44 -2.64 8.14", "H 3.89 -0.92 8.19", "C 2.27 1.34 3.21", "N 2.72 0.56 4.33", "C 3.63 1.34 5.15", "H 1.74 2.25 3.53", "H 1.60 0.76 2.57", "H 3.11 1.68 2.58", "H 4.01 0.76 5.98", "H 3.12 2.23 5.55", "H 4.50 1.70 4.57", "C 2.69 -4.20 3.21", "N 2.24 -3.42 4.34", "C 1.32 -4.19 5.15", "H 3.21 -5.11 3.54", "H 3.37 -3.62 2.59", "H 1.85 -4.53 2.58", "H 0.45 -4.55 4.57", "H 0.94 -3.60 5.99", "H 1.82 -5.08 5.56", "C -0.24 0.01 4.44", "N 0.54 -1.18 4.13", "C -0.26 -2.04 3.30", "H 0.33 0.71 5.04", "H -1.15 -0.27 4.98", "H -0.57 0.53 3.52", "H -0.62 -1.51 2.40", "H 0.30 -2.91 2.96", "H -1.17 -2.39 3.83", "C 5.20 -2.87 4.44", "N 4.42 -1.68 4.13", "C 5.23 -0.81 3.30", "H 4.63 -3.57 5.05", "H 5.53 -3.39 3.53", "H 6.11 -2.59 4.99", "H 6.12 -0.46 3.84", "H 5.60 -1.35 2.42", "H 4.66 0.05 2.96"], "nearest_atoms_of_the_slab": ["Se 0.00 0.00 0.00", "Se 4.95 -2.86 0.00", "Se 6.60 0.00 0.00", "Se -1.66 -2.86 0.00", "Se 1.65 -2.85 0.00", "Se 3.30 -0.01 0.00", "Se 1.65 2.86 0.00", "Se 3.30 -5.72 0.00", "Se 4.95 2.85 0.01", "Se 0.00 -5.72 0.01", "Se 8.25 -2.86 0.01"]}}, "orbital_levels_from_the_vacuum_eV": {"about": "A thin slab's edges differ from a thick crystal's, and may be those of either face. An empty level within 1.2 eV of the vacuum is left out.", "r²SCAN+rVV10": {"clean_slab_over_the_whole_zone": {"highest_filled": -5.35, "lowest_empty": -3.65}, "free_adsorbate": {"highest_filled": -4.47}, "clean_slab_on_the_mesh": {"highest_filled": -5.4, "lowest_empty": -3.58}, "with_the_adsorbate_on_the_mesh": {"highest_filled": -4.46, "lowest_empty": -3.21, "shares_of_those_on_the_adsorbate": [0.99, 0.0]}}, "HSE06": {"clean_slab_over_the_whole_zone": {"highest_filled": -5.48, "lowest_empty": -3.44}, "free_adsorbate": {"highest_filled": -5.08}, "clean_slab_on_the_mesh": {"highest_filled": -5.54, "lowest_empty": -3.36}, "with_the_adsorbate_on_the_mesh": {"highest_filled": -5.03, "lowest_empty": -3.05, "shares_of_those_on_the_adsorbate": [0.99, 0.0]}}}, "runs_below": "They are those on the slab with its adsorbate, and any that ran out of memory. The references' had like inputs, and are left out with their warnings. The first steps were stopped after six on purpose, which the DFT code can call a failure.", "run_times": ["run in the DFT code that needed more memory, 3 runs: 96 to 1,717 s each on 8 vCPUs (AMD EPYC, Intel Xeon).", "relaxations with a learned potential, and not DFT (94 atoms): 50 s on one shared H100.", "search for poses with the learned potential PET-MAD-S 1.6.0 and D3 (94 atoms): 1,544 s on 16 vCPUs (AMD EPYC).", "r²SCAN+rVV10 first steps from several poses in the DFT code, 3 runs (94 atoms): 544 to 1,354 s each on 8 vCPUs (AMD EPYC).", "r²SCAN+rVV10 relaxation, 3 runs (94 atoms): 101 to 315 s each on 8 vCPUs (AMD EPYC).", "r²SCAN+rVV10 single point, 2 runs (94 atoms): 679 to 702 s each on 16 vCPUs (AMD EPYC).", "rev-vdW-DF2 and RPBE single points (94 atoms): 221 s on 8 vCPUs (Intel Xeon).", "HSE06 single point (94 atoms): 956 s on 16 vCPUs (AMD EPYC).", "run in the DFT code that needed more memory: 2,887 s on 16 vCPUs (Intel Xeon).", "ωB97M-V single point (94 atoms): 3,165 s on 32 vCPUs (Intel Xeon)."]}